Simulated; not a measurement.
{"title": "First ligand exchange, on hydroxylated bixbyite In₂O₃(111), with 3.4 bridging OH per nm²: InMe₃ binds at O–H and loses Me as CH₄", "sort": "first ligand exchange", "process": "Steps of this sort occur in a precursor's half-cycle of atomic layer deposition. These molecules and this surface are one of many combinations that were calculated for comparison, and need not be a working process.", "equation": "O–H* + InMe₃ → O–InMe₂* + CH₄", "notation": "A star marks what is bound to the surface. Me is methyl.", "surface": "hydroxylated bixbyite In₂O₃(111), with 3.4 bridging OH per nm²", "molecules": ["InMe₃, trimethylindium (TMIn)", "CH₄, methane"], "series": [{"series": "on several surfaces: InMe₃ binds at X–H and loses Me as CH₄", "what_changes": "the surface", "here": "hydroxylated bixbyite In₂O₃(111), with 3.4 bridging OH per nm²"}, {"series": "on hydroxylated bixbyite In₂O₃(111), with 3.4 bridging OH per nm²: MMe₃ binds at O–H and loses Me as CH₄", "what_changes": "the central atom M", "here": "In"}, {"series": "on hydroxylated bixbyite In₂O₃(111), with 3.4 bridging OH per nm²: InL₃ binds at O–H and loses L as HL", "what_changes": "the ligand L", "here": "Me"}, {"series": "on hydroxylated bixbyite In₂O₃(111), with 3.4 bridging OH per nm²: a precursor of In binds at O–H and loses Me as CH₄", "what_changes": "the rest of the precursor", "here": "InMe₃"}, {"series": "on hydroxylated bixbyite In₂O₃(111), with 3.4 bridging OH per nm²: InMe₃ loses one Me after another, the first as it arrives from the gas", "what_changes": "the number of ligands already lost", "here": 0}], "method": {"slab": "The slab was cut from the bulk crystal, with 3 trilayers, of which the lowest is held. Water was split on it, at places that were sought with the learned potential PET-MAD and ranked in r²SCAN+rVV10. Its back has the same ending, which is held too. The cell has r²SCAN+rVV10's own lattice constants. For this record DFT relaxed all but the 49 held atoms of the slab's 138 (In₄₈H₁₂O₇₈), in a periodic cell of 14.32 by 14.32 Å at 120° (1.78 nm²) that is 27.5 Å high.", "dft": "Plane-wave PAW DFT in our DFT code, with a cutoff of 540 eV (around which the plane waves fade out), the Γ point alone, Gaussian smearing of 0.01 eV and a dipole correction. Each gas is one molecule in a box, at the same cutoff. Structures were converged on r²SCAN+rVV10's own forces, to 0.03 eV/Å unless a doubt says otherwise, by our optimiser, in which a learned potential only chooses the next point. Each energy is then a single point with a search for lower electronic states, magnetic ones included. The values in HSE06-D3(BJ), rev-vdW-DF2, RPBE and ωB97M-V are such single points on r²SCAN+rVV10's structures, and not those methods' own minima or saddles. RPBE has no dispersion term, so can put a state that dispersion binds, as it does a large adsorbed molecule, far too high.", "search": "Paths were searched with the potential PET-MAD (PET-MAD-S 1.6, learned from r²SCAN without spin), with D3(BJ) added. From 28 choices of reacting atoms it relaxed 206 poses with the bonds half made, tried to climb from 32 of them to saddles, and drove the bonds from 20 other starts, and found 39 paths, repeats included. The choices were of these sorts: at an OH bonded to two In, with that group's own hydrogen; at an OH bonded to three In, with that group's own hydrogen; at an OH bonded to three In, with the proton of a neighbour, an OH bonded to three In; at an OH bonded to three In, with the proton of a neighbour, an OH bonded to two In; at an OH bonded to two In, with the proton of a neighbour, an OH bonded to three In; at an O atom bonded to three In, with the proton of a neighbour, an OH bonded to two In; at an OH bonded to two In, with that group's own hydrogen, from a start that also touches an O atom bonded to four In; at an OH bonded to three In, with that group's own hydrogen, from a start that also touches an OH bonded to three In; and 2 more. A second learned potential made 183 further searches for saddles and relaxed 200 poses of the adsorbed gas. 10 of the lowest paths were then tried in DFT. The record gives one that runs downhill from the gas if there is one, and otherwise the lowest, preferring those without side reactions. Each saddle has a negative curvature in DFT, and was followed down on both sides. A lower path, or another reaction altogether, may exist. Any barrier between the gas and the path's start wasn't searched for in DFT.", "zero_point_terms": "They are harmonic, from the vibrations of 15 atoms at and around the reacting bonds, with all the others held. Each is for r²SCAN+rVV10's own states, and needn't suit a method whose value is between others. None is given for a value whose free molecule isn't wholly among those atoms.", "warnings": "The optimiser's points go through the program's interface for dynamics, which can warn of a trajectory's energy whenever the search jumps to an unrelated structure. A real change of electronic state at a given structure shows against its single point, and is then listed as a doubt."}, "known_errors": ["This sort of step missed our check against measurements. Against 4 measured apparent activation energies, of silanes with silica's OH and of water with Al–CH₃, with zero-point terms added, r²SCAN+rVV10 was off by 0.27 eV on average (31% of their mean size), and too low in 2. On the same structures the error was 0.26 eV (30%) in HSE06-D3(BJ), 0.28 eV (33%) in rev-vdW-DF2, 0.48 eV (56%) in RPBE. Of 5 differences over 0.3 eV between those cases, r²SCAN+rVV10 had the right sign in 3, and was off by 0.45 eV (55%) on average. One reference was measured in supercritical CO₂, and one is our slope through two measured rates. No barrier of a metal precursor, or on a nitride, was checked. As a rough test of energies, one molecule's ligand exchanges in r²SCAN+rVV10 released this share of a whole cycle's measured heat, which includes the film's condensation: 72% for Al₂O₃.", "In 97 random steps of this kind, searched with one potential, a second search with twice the tries found a path more than 0.1 eV lower, or one with no barrier, in 16, where barriers averaged 0.9 eV. Three slower ones hadn't ended, and neither search can find a mechanism that wasn't among its routes.", "On our structures, mostly of non-metals, VASP's single points repeated 133 of r²SCAN+rVV10's barriers to 0.008 eV on average (1% of their mean size), and 159 reaction energies to 0.012 eV (1%). A finer k-mesh moved such values by under 0.01 eV on average (under 1%), and by 0.17 eV at most.", "Energies are electronic ones, extrapolated to no smearing, with no zero-point, thermal or entropy terms and no spin–orbit coupling. They hold for this slab and coverage, and the slab's size wasn't varied for this case."], "doubts": ["Some of these results are doubtful; see the notes after them."], "reacting_bonds": {"site_and_mechanism": "at an OH bonded to three In, with that group's own hydrogen, from a start that also touches an O atom bonded to three In", "bonds_to_form": ["H134–C144", "In139–O128"], "bonds_to_break": ["O128–H134", "In139–C144"], "pairs_that_the_search_drew_together": ["In139–O125"]}, "outcome": "Two saddles were found on the path.", "values": [{"quantity": "barrier", "definition": "The energy of saddle 1 less that of the adsorbed complex. It's the path's largest rise from a minimum to a later saddle. The path itself starts 0.13 eV above the latter, and no barrier between those two was calculated. In RPBE, another of the path's saddles or minima gives a larger value, which is the one given.", "eV": {"r²SCAN+rVV10": 0.78, "HSE06-D3(BJ)": 0.89, "rev-vdW-DF2": 0.59, "RPBE": 0.47, "ωB97M-V": 1.05}, "agreement": "The slab's 4 methods with dispersion span 0.46 eV, or 59% of r²SCAN+rVV10's value.", "zero_point_term_to_add_eV": {"r²SCAN+rVV10": -0.14}}, {"quantity": "saddle's energy from the gas", "definition": "The energy of saddle 1 less that of the reactants apart. It's negative where the saddle lies below the gas's level.", "eV": {"r²SCAN+rVV10": -0.79, "HSE06-D3(BJ)": -0.7, "rev-vdW-DF2": -0.59, "RPBE": 0.43, "ωB97M-V": -0.51}, "agreement": "The slab's 4 methods with dispersion agree on the sign, and span 0.28 eV, or 35% of r²SCAN+rVV10's value. RPBE, without dispersion, has the opposite sign to r²SCAN+rVV10."}, {"quantity": "reverse barrier", "definition": "The energy of saddle 1 less that of intermediate 2. It's the largest such rise on the way back from the path's end.", "eV": {"r²SCAN+rVV10": 1.34, "HSE06-D3(BJ)": 1.35, "rev-vdW-DF2": 1.26, "RPBE": 1.21, "ωB97M-V": 1.5}, "agreement": "The slab's 4 methods with dispersion span 0.24 eV, or 18% of r²SCAN+rVV10's value.", "zero_point_term_to_add_eV": {"r²SCAN+rVV10": -0.13}}, {"quantity": "largest rise", "definition": "Each method's own largest rise from one state to a later one, between the reactants and the products, among the states that it calculated. In r²SCAN+rVV10 it's from intermediate 2 to the products apart.", "eV": {"r²SCAN+rVV10": 0.79, "HSE06-D3(BJ)": 0.89, "rev-vdW-DF2": 0.65, "RPBE": 0.47, "ωB97M-V": 1.05}, "agreement": "The slab's 4 methods with dispersion span 0.40 eV, or 51% of r²SCAN+rVV10's value.", "zero_point_term_to_add_eV": {"r²SCAN+rVV10": -0.04}}, {"quantity": "adsorption energy", "definition": "The energy of the adsorbed complex less that of the reactants apart. It's negative where the gas binds, before it reacts. Only places near the reacting sites were searched.", "eV": {"r²SCAN+rVV10": -1.56, "HSE06-D3(BJ)": -1.59, "rev-vdW-DF2": -1.18, "RPBE": -0.02, "ωB97M-V": -1.56}, "agreement": "The slab's 4 methods with dispersion agree on the sign, and span 0.41 eV, or 26% of r²SCAN+rVV10's value."}, {"quantity": "reaction energy", "definition": "The energy of the products apart less that of the reactants apart. It's negative where the step releases energy. The surface after was relaxed from this path's end, and may not be in its lowest form.", "eV": {"r²SCAN+rVV10": -1.34, "HSE06-D3(BJ)": -1.22, "rev-vdW-DF2": -1.2, "RPBE": -0.56, "ωB97M-V": -1.19}, "agreement": "The slab's 4 methods with dispersion agree on the sign, and span 0.15 eV, or 11% of r²SCAN+rVV10's value. RPBE, without dispersion, has the same sign as r²SCAN+rVV10."}, {"quantity": "reaction energy to the lowest product found", "definition": "The same equation's energy, to the lowest product of a separate search over sites and conformers, which a learned potential proposed and DFT relaxed. No path to that product was calculated. This case's series take this value. Its route or site, before it relaxed: at an OH bonded to three In, with the proton of a neighbour, an OH bonded to three In. In it O128 is bonded to In139, In108, In105 and In115; O129 is bonded to H134, In108, In116 and In106; H134 is bonded to O129; In139 is bonded to C148, O128, C144 and O130.", "eV": {"r²SCAN+rVV10": -2.13, "HSE06-D3(BJ)": -2.14, "rev-vdW-DF2": -1.93, "RPBE": -1.34, "ωB97M-V": -2.01}, "agreement": "The slab's 4 methods with dispersion agree on the sign, and span 0.21 eV, or 10% of r²SCAN+rVV10's value. RPBE, without dispersion, has the same sign as r²SCAN+rVV10."}, {"quantity": "reaction energy before anything leaves", "definition": "The energy of the path's end less that of the reactants apart.", "eV": {"r²SCAN+rVV10": -1.62, "HSE06-D3(BJ)": -1.5, "rev-vdW-DF2": -1.41, "RPBE": -0.41, "ωB97M-V": -1.48}, "agreement": "The slab's 4 methods with dispersion agree on the sign, and span 0.21 eV, or 13% of r²SCAN+rVV10's value. RPBE, without dispersion, has the same sign as r²SCAN+rVV10."}, {"quantity": "desorption energy of what leaves", "definition": "The energy of the products apart less that of the path's end. It includes the surface's relaxation afterwards, and no barrier to it was searched for.", "eV": {"r²SCAN+rVV10": 0.29, "HSE06-D3(BJ)": 0.29, "rev-vdW-DF2": 0.22, "RPBE": -0.16, "ωB97M-V": 0.3}, "agreement": "The slab's 4 methods with dispersion agree on the sign, and span 0.08 eV, or 28% of r²SCAN+rVV10's value. RPBE, without dispersion, has the opposite sign to r²SCAN+rVV10.", "zero_point_term_to_add_eV": {"r²SCAN+rVV10": -0.04}}], "rate_constants": {"about": "log₁₀ of rates in s⁻¹ over one saddle at one site, by harmonic transition-state theory. Each takes its method's energies, and r²SCAN+rVV10's quantum vibrations of the atoms that the zero-point terms cover, with those under 50 cm⁻¹ raised to that. The spread is that of the methods with dispersion. It isn't the whole error, since tunnelling, other paths, anharmonic motion and the other atoms' entropy are left out. None is given where a barrier is too low for the theory, or from a molecule that the method binds by under 3kT. They haven't been checked against measurements, and aren't rates of growth or etching.", "tables": [{"of": "From the adsorbed complex over saddle 1. The molecule can desorb instead, so this doesn't rank gases by how readily they react. In RPBE another saddle or minimum gives a larger rise, so there the step is probably slower.", "rates": [{"celsius": 100, "log10_per_second": {"r²SCAN+rVV10": 4.1, "HSE06-D3(BJ)": 2.5, "rev-vdW-DF2": 6.6, "RPBE": null, "ωB97M-V": 0.4}, "spread_in_decades": 6.2}, {"celsius": 200, "log10_per_second": {"r²SCAN+rVV10": 6.0, "HSE06-D3(BJ)": 4.8, "rev-vdW-DF2": 8.0, "RPBE": null, "ωB97M-V": 3.1}, "spread_in_decades": 4.9}, {"celsius": 300, "log10_per_second": {"r²SCAN+rVV10": 7.2, "HSE06-D3(BJ)": 6.2, "rev-vdW-DF2": 8.9, "RPBE": null, "ωB97M-V": 4.8}, "spread_in_decades": 4.1}, {"celsius": 400, "log10_per_second": {"r²SCAN+rVV10": 8.1, "HSE06-D3(BJ)": 7.2, "rev-vdW-DF2": 9.5, "RPBE": null, "ωB97M-V": 6.0}, "spread_in_decades": 3.5}]}, {"of": "Backwards from intermediate 2 over saddle 1. The molecule can desorb instead, so this doesn't rank gases by how readily they react.", "rates": [{"celsius": 100, "log10_per_second": {"r²SCAN+rVV10": -5.0, "HSE06-D3(BJ)": -5.1, "rev-vdW-DF2": -3.8, "RPBE": -3.2, "ωB97M-V": -7.1}, "spread_in_decades": 3.3}, {"celsius": 200, "log10_per_second": {"r²SCAN+rVV10": -1.5, "HSE06-D3(BJ)": -1.6, "rev-vdW-DF2": -0.6, "RPBE": -0.1, "ωB97M-V": -3.2}, "spread_in_decades": 2.6}, {"celsius": 300, "log10_per_second": {"r²SCAN+rVV10": 0.7, "HSE06-D3(BJ)": 0.6, "rev-vdW-DF2": 1.5, "RPBE": 1.9, "ωB97M-V": -0.7}, "spread_in_decades": 2.2}, {"celsius": 400, "log10_per_second": {"r²SCAN+rVV10": 2.3, "HSE06-D3(BJ)": 2.2, "rev-vdW-DF2": 2.9, "RPBE": 3.3, "ωB97M-V": 1.1}, "spread_in_decades": 1.8}]}]}, "notes": ["Where two minima follow each other on the path, the saddle between them wasn't located. They can differ in conformation or in bonding."], "states": {"about": "All of these are r²SCAN+rVV10's, unless a key names another method. An atom's number is its place in the cell, and a bonded neighbour is any atom within about 1.3 times the sum of the covalent radii, which at a saddle can be a mere contact. Energies count from the surface before the step, with any arriving gas far away. An imaginary wavenumber is from DFT's curvature along a direction that the optimiser's model gave, so its size is a lower limit. Stiff vibrations are the harmonic ones above 1300 cm⁻¹, of the atoms around the reacting bonds alone. A slab's gap and edges are those of the whole thin slab at its k-points, surface states and underside included, so they aren't the material's own. Where a molecule has no bound empty level, its LUMO is a state of its box. The dipole is the whole cell's, and is positive where its positive end is on top.", "in_order": [{"state": "the surface before the step", "is": "a minimum", "lengths_Å": {"O128–H134": 0.96}, "stiff_vibrations_per_cm": [3813], "bonded_neighbours_Å": {"O125": "In105 2.12, In112 2.13, In116 2.17", "O128": "H134 0.96, In108 2.28, In115 2.31, In105 2.43", "H134": "O128 0.96"}, "bader_charges_e": {"O125": -1.26, "O128": -1.26, "H134": 0.57}, "gap_eV": {"r²SCAN+rVV10": 1.77, "HSE06-D3(BJ)": 2.74}, "band_edges_from_the_vacuum_eV": {"r²SCAN+rVV10": {"highest_filled": -5.77, "lowest_empty": -4.0}, "HSE06-D3(BJ)": {"highest_filled": -6.43, "lowest_empty": -3.69}}, "dipole_e_Å": 0.02}, {"state": "the arriving gas", "is": "a molecule of InC₃H₉", "lengths_Å": {"In139–C144": 2.17}, "stiff_vibrations_per_cm": [1450, 1453, 3031, 3106, 3126], "bonded_neighbours_Å": {"In139": "C140 2.17, C144 2.17, C148 2.17", "C144": "H145 1.09, H146 1.09, H147 1.09, In139 2.17"}, "bader_charges_e": {"In139": 1.23, "C144": -0.38}, "homo_lumo_gap_eV": {"r²SCAN+rVV10": 4.75, "HSE06-D3(BJ)": 5.39}}, {"state": "the adsorbed complex", "is": "a minimum off the path, the lowest that was found with the gas whole, which may lie at another site", "energy_eV": -1.56, "lengths_Å": {"In139–C144": 2.19, "In139–O119": 2.27, "In139–In104": 3.45}, "stiff_vibrations_per_cm": [1465, 1482, 2999, 3084, 3093, 3725], "bonded_neighbours_Å": {"In104": "O99 2.07, O119 2.16, O101 2.19, O80 2.20, O96 2.21", "O119": "In104 2.16, In105 2.19, In110 2.23, In139 2.27", "In139": "C148 2.18, C144 2.19, C140 2.22, O119 2.27", "C144": "H147 1.09, H145 1.09, H146 1.10, In139 2.19"}, "bader_charges_e": {"In104": 1.92, "O119": -1.28, "In139": 1.33, "C144": -0.38, "sum over the atoms from the gas": -0.06}, "gap_eV": {"r²SCAN+rVV10": 1.46, "HSE06-D3(BJ)": 2.25}, "dipole_e_Å": -0.28, "other_bonds_since_the_reactants": "O119–In139 formed"}, {"state": "the path's start", "is": "a minimum", "energy_eV": -1.44, "lengths_Å": {"H134–C144": 2.3, "In139–O128": 4.11, "O128–H134": 0.97, "In139–C144": 2.21, "In139–O125": 2.3}}, {"state": "saddle 1", "is": "a saddle", "energy_eV": -0.79, "lengths_Å": {"H134–C144": 1.39, "In139–O128": 3.55, "O128–H134": 1.25, "In139–C144": 2.5, "In139–O125": 2.17}, "angles_deg": {"O128–H134–C144": 163, "In139–C144–H134": 80, "H134–O128–In139": 36, "C144–In139–O128": 47}, "imaginary_wavenumber_per_cm": 1177, "stiff_vibrations_per_cm": [1427, 1465, 1538, 2977, 3036, 3089], "bonded_neighbours_Å": {"O125": "In139 2.17, In112 2.25, In105 2.25, In116 2.27", "O128": "H134 1.25, In108 2.20, In105 2.24, In115 2.27", "H134": "O128 1.25, C144 1.39", "In139": "C140 2.15, C148 2.17, C144 2.50, O125 2.17", "C144": "H146 1.09, H145 1.10, H147 1.10, H134 1.39, In139 2.50"}, "bader_charges_e": {"O125": -1.29, "O128": -1.26, "H134": 0.45, "In139": 1.39, "C144": -0.42}, "gap_eV": {"r²SCAN+rVV10": 1.69, "HSE06-D3(BJ)": 2.53}, "dipole_e_Å": -0.13}, {"state": "intermediate 1", "is": "a minimum", "energy_eV": -2.09, "lengths_Å": {"H134–C144": 1.09, "In139–O128": 3.79, "O128–H134": 5.05, "In139–C144": 4.4, "In139–O125": 2.23}, "other_bonds_since_the_reactants": "O119–In139 formed"}, {"state": "intermediate 2", "is": "a minimum", "energy_eV": -2.13, "lengths_Å": {"H134–C144": 1.09, "In139–O128": 3.78, "O128–H134": 5.51, "In139–C144": 4.85, "In139–O125": 2.23}, "bonded_neighbours_Å": {"O125": "In112 2.21, In139 2.23, In105 2.25, In116 2.39", "O128": "In108 2.11, In115 2.15, In105 2.16", "H134": "C144 1.09", "In139": "C140 2.16, C148 2.16, O125 2.23, O119 2.25", "C144": "H146 1.09, H147 1.09, H134 1.09, H145 1.09"}, "bader_charges_e": {"O125": -1.29, "O128": -1.25, "H134": 0.01, "In139": 1.41, "C144": -0.03}, "gap_eV": {"r²SCAN+rVV10": 1.7, "HSE06-D3(BJ)": 2.51}, "dipole_e_Å": -0.12, "other_bonds_since_the_reactants": "O119–In139 formed"}, {"state": "saddle 2", "is": "a saddle", "energy_eV": -1.46, "lengths_Å": {"H134–C144": 1.09, "In139–O128": 2.82, "O128–H134": 5.81, "In139–C144": 4.74, "In139–O125": 3.08}, "angles_deg": {"O128–H134–C144": 119, "In139–C144–H134": 75, "H134–O128–In139": 51, "C144–In139–O128": 114}, "imaginary_wavenumber_per_cm": 42, "bonded_neighbours_Å": {"O125": "In112 2.13, In105 2.14, In116 2.19", "O128": "In105 2.20, In108 2.24, In115 2.24", "H134": "C144 1.09", "In139": "C140 2.15, C148 2.16, O119 2.19", "C144": "H146 1.09, H145 1.09, H134 1.09, H147 1.09"}, "bader_charges_e": {"O125": -1.26, "O128": -1.28, "H134": 0.0, "In139": 1.4, "C144": -0.03}, "gap_eV": {"r²SCAN+rVV10": 1.68, "HSE06-D3(BJ)": 2.64}, "dipole_e_Å": -0.01, "other_bonds_since_the_reactants": "O119–In139 formed"}, {"state": "the path's end", "is": "a minimum", "energy_eV": -1.62, "lengths_Å": {"H134–C144": 1.09, "In139–O128": 2.26, "O128–H134": 6.0, "In139–C144": 5.12, "In139–O125": 3.32}, "bonded_neighbours_Å": {"O125": "In112 2.11, In105 2.14, In116 2.17", "O128": "In115 2.25, In139 2.26, In105 2.27, In108 2.36", "H134": "C144 1.09", "In139": "C140 2.16, C148 2.17, O128 2.26, O119 2.35", "C144": "H146 1.09, H145 1.09, H134 1.09, H147 1.09"}, "bader_charges_e": {"O125": -1.26, "O128": -1.29, "H134": -0.01, "In139": 1.43, "C144": -0.03}, "gap_eV": {"r²SCAN+rVV10": 1.66, "HSE06-D3(BJ)": 2.51}, "dipole_e_Å": -0.14, "other_bonds_since_the_reactants": "O119–In139 formed"}, {"state": "the surface after the step", "is": "a minimum", "lengths_Å": {"In139–O128": 2.27, "In139–O125": 3.34}, "bonded_neighbours_Å": {"O125": "In112 2.11, In105 2.14, In116 2.17", "O128": "In115 2.24, In105 2.26, In139 2.27, In108 2.40", "In139": "C140 2.16, C148 2.17, O128 2.27, O119 2.34"}, "bader_charges_e": {"O125": -1.26, "O128": -1.29, "In139": 1.42}, "gap_eV": {"r²SCAN+rVV10": 1.67, "HSE06-D3(BJ)": 2.57}, "band_edges_from_the_vacuum_eV": {"r²SCAN+rVV10": {"highest_filled": -5.85, "lowest_empty": -4.17}, "HSE06-D3(BJ)": {"highest_filled": -6.45, "lowest_empty": -3.89}}, "dipole_e_Å": -0.15, "other_bonds_since_the_reactants": "O119–In139 formed"}, {"state": "the leaving gas", "is": "a molecule of CH₄", "lengths_Å": {"H134–C144": 1.09}, "bonded_neighbours_Å": {"H134": "C144 1.09", "C144": "H147 1.09, H146 1.09, H145 1.09, H134 1.09"}, "bader_charges_e": {"H134": 0.0, "C144": 0.02}, "homo_lumo_gap_eV": {"r²SCAN+rVV10": 9.74, "HSE06-D3(BJ)": 10.18}}]}, "structures": {"about": "Positions in Å of the reacting groups and the atoms that hold them, with the vacuum along +z. The slab is periodic in its plane, so two bonded atoms may be printed a cell apart. The minima and saddles are r²SCAN+rVV10's.", "the path's start": "In105 5.35 9.44 14.10; In108 7.16 12.39 14.21; In112 7.30 6.25 14.44; In115 3.68 12.58 14.47; In116 8.78 9.30 14.49; O119 3.80 8.15 14.73; O125 6.87 8.27 15.16; O128 5.46 11.45 15.37; H134 5.58 11.30 16.32; In139 6.46 8.02 17.40; C140 4.56 6.97 17.64; H141 4.35 6.84 18.71; H142 4.65 5.99 17.18; H143 3.75 7.52 17.18; C144 6.53 10.13 18.05; H145 5.54 10.58 18.11; H146 7.17 10.75 17.40; H147 6.96 10.18 19.05; C148 8.25 6.85 17.93; H149 7.96 6.19 18.76; H150 8.64 6.20 17.14; H151 9.05 7.49 18.30", "saddle 1": "In105 5.33 9.51 14.07; In108 7.13 12.36 14.25; In112 7.30 6.25 14.44; In115 3.72 12.55 14.50; In116 8.79 9.32 14.47; O119 3.82 8.16 14.73; O125 6.89 8.33 15.19; O128 5.48 11.36 15.32; H134 5.62 10.95 16.49; In139 6.39 8.56 17.29; C140 4.68 7.32 17.73; H141 4.54 7.21 18.80; H142 4.85 6.34 17.27; H143 3.80 7.78 17.28; C144 5.73 10.90 17.88; H145 4.95 11.67 17.90; H146 6.67 11.36 18.17; H147 5.42 10.24 18.70; C148 8.32 8.76 18.27; H149 8.17 9.09 19.30; H150 8.83 7.79 18.30; H151 8.96 9.49 17.77", "saddle 2": "In105 5.39 9.56 13.98; In108 7.07 12.34 14.32; In112 7.28 6.28 14.43; In115 3.71 12.51 14.53; In116 8.73 9.29 14.43; O119 3.79 8.26 15.01; O125 6.84 8.31 14.94; O128 5.39 11.27 15.35; H134 0.02 9.34 16.43; In139 4.58 9.05 16.89; C140 5.98 7.67 17.76; H141 5.75 7.52 18.82; H142 6.99 8.05 17.65; H143 5.89 6.73 17.23; C144 -0.11 8.33 16.82; H145 -1.07 7.92 16.48; H146 -0.10 8.36 17.91; H147 0.70 7.69 16.47; C148 3.16 10.26 17.97; H149 2.14 10.10 17.61; H150 3.22 9.97 19.02; H151 3.43 11.31 17.87", "the path's end": "In105 5.38 9.50 13.96; In108 7.08 12.34 14.31; In112 7.28 6.26 14.42; In115 3.69 12.53 14.50; In116 8.73 9.27 14.43; O119 3.80 8.36 15.05; O125 6.86 8.27 14.89; O128 5.30 11.25 15.41; H134 -0.29 9.33 16.45; In139 4.56 9.66 16.85; C140 6.34 8.89 17.82; H141 6.27 9.07 18.89; H142 7.22 9.39 17.41; H143 6.42 7.83 17.62; C144 -0.38 8.31 16.83; H145 -1.31 7.87 16.49; H146 -0.37 8.35 17.92; H147 0.47 7.72 16.48; C148 2.77 10.12 17.98; H149 1.86 9.90 17.43; H150 2.80 9.50 18.88; H151 2.77 11.17 18.29"}, "notes_on_the_results": {"doubts": ["This path's product lies 0.8 eV above the lowest that was found in r²SCAN+rVV10, so the rise to it is this path's alone, and the step's may be far lower."]}, "run_times": ["search for the step's paths with the learned potential PET-MAD and D3(BJ) (151 atoms): 3,828 s on 16 vCPUs (Intel Xeon).", "first guesses at the step's saddles with the learned potential PET-MAD and D3(BJ) (151 atoms): 500 s on 16 vCPUs (AMD EPYC).", "searches for saddles and their ends with a learned potential, and not DFT, 3 runs (151 atoms): 36 to 308 s each on one shared H100.", "turning groups about their bonds, with no energies: 2 s on 4 vCPUs (Intel Xeon).", "relaxations with a learned potential, and not DFT, 2 runs (146 to 151 atoms): 35 to 37 s each on one shared H100.", "checks of the proposed structures with the learned potential PET-MAD and D3(BJ), 2 runs (151 atoms): 56 to 459 s each on 8 vCPUs (AMD EPYC).", "r²SCAN+rVV10 relaxation in our DFT code, with the learned potential PET-MAD choosing the steps, 10 runs (138 to 151 atoms): 56 to 141 s each on 16 vCPUs (AMD EPYC).", "r²SCAN+rVV10 single point in our DFT code, with a search for lower electronic states, 16 runs (138 to 151 atoms): 74 to 229 s each on 16 vCPUs (AMD EPYC, Intel Xeon).", "r²SCAN+rVV10 relaxation of a molecule in our DFT code, with the learned potential PET-MAD choosing the steps, 3 runs (5 to 13 atoms): 15 to 21 s each on 8 vCPUs (AMD EPYC).", "r²SCAN+rVV10 single point of a molecule in our DFT code, with a search for lower electronic states, 3 runs (5 to 13 atoms): 17 to 23 s each on 8 vCPUs (AMD EPYC).", "r²SCAN+rVV10 search for saddles and their ends in our DFT code, with the learned potential PET-MAD choosing the steps (151 atoms): 2,175 s on 16 vCPUs (AMD EPYC).", "search for the lowest product with the learned potential PET-MAD and D3(BJ) (151 atoms): 734 s on 16 vCPUs (AMD EPYC).", "rev-vdW-DF2 single point in our DFT code, with a search for lower electronic states, 2 runs (138 to 146 atoms): 68 to 87 s each on 16 vCPUs (AMD EPYC).", "RPBE single point in our DFT code, with a search for lower electronic states, 2 runs (138 to 146 atoms): 53 to 61 s each on 16 vCPUs (AMD EPYC).", "HSE06-D3(BJ) single point in our DFT code, with a search for lower electronic states, 2 runs (138 to 146 atoms): 17 to 20 s each on one H200.", "ωB97M-V single point in our DFT code, with a search for lower electronic states, 2 runs (138 to 146 atoms): 40 to 44 s each on one H200.", "rev-vdW-DF2 single point of a molecule in our DFT code, with a search for lower electronic states, 2 runs (5 to 13 atoms): 19 to 50 s each on 8 vCPUs (AMD EPYC, Intel Xeon).", "RPBE single point of a molecule in our DFT code, with a search for lower electronic states, 2 runs (5 to 13 atoms): 12 to 14 s each on 8 vCPUs (AMD EPYC).", "HSE06-D3(BJ) single point of a molecule in our DFT code, with a search for lower electronic states, 2 runs (5 to 13 atoms): 19 to 27 s each on 8 vCPUs (AMD EPYC).", "ωB97M-V single point of a molecule in our DFT code, with a search for lower electronic states, 2 runs (5 to 13 atoms): 55 to 71 s each on 8 vCPUs (AMD EPYC).", "rev-vdW-DF2 single points on 6 structures in our DFT code, with a search for lower electronic states (151 atoms): 468 s on 16 vCPUs (AMD EPYC).", "RPBE single points on 6 structures in our DFT code, with a search for lower electronic states (151 atoms): 442 s on 16 vCPUs (AMD EPYC).", "HSE06-D3(BJ) single points on 6 structures in our DFT code, with a search for lower electronic states (151 atoms): 119 s on one H200.", "ωB97M-V single points on 6 structures in our DFT code, with a search for lower electronic states (151 atoms): 205 s on one H200.", "r²SCAN+rVV10 force constants by finite differences in our DFT code, 7 runs (138 to 151 atoms): 621 to 1,449 s each on 16 vCPUs (AMD EPYC).", "r²SCAN+rVV10 force constants by finite differences in our DFT code, 2 runs (5 to 13 atoms): 105 to 259 s each on 8 vCPUs (AMD EPYC)."]}